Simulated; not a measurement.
{"formula": "MoS2", "space_group": "P6_3/mmc", "property": "Seebeck coefficient against doping and temperature", "of": {"carriers": "electrons"}, "method": {"name": "Boltzmann equation at a constant relaxation time, on HSE06's bands with spin–orbit coupling, as our own script fitted them to its levels and r²SCAN's", "program": "The DFT code and BoltzTraP2 26.3.1", "known_error": "In our only tests with gaps over 1 eV in r²SCAN, on three oxides and TiCoSb, whose gaps reach 2.2 eV, it fell short of all 14 measured coefficients, typically by a third. Our checks add no k-points between the lines that a note describes, so a value can occasionally be off by several times what they show, above all where many bands cross near an edge, as in a supercell."}, "notes": ["Each mass is that of one parabolic band with as many electrons and the same conductivity or Seebeck coefficient.", "While one sign of carrier conducts, the coefficient depends on how the relaxation time changes with energy, and not on its length. The second set of values has scattering in proportion to the density of states, which in doped crystals missed measurements by more, nearly always falling short, and sometimes had the wrong sign.", "Doping only moves the Fermi level in the static crystal's bands, which is crude at 10²¹ per cm³. Phonon drag and polarons are left out, and whether the crystal can be so doped or so heated isn't calculated.", "The remaining notes are on the crystal's structure and ground state.", "A crystal with this formula and space group has been made, but this one began from another, predicted structure, and needn't have the same arrangement of atoms.", "The gap in r²SCAN+rVV10 is typically 20 to 30% too narrow, by our tests."], "caution": "Some of these results are doubtful; see the notes after them.", "structure": {"cell": {"a": 3.171, "c": 13.567}, "sites": [["Mo", "2c", "1/3", "2/3", 0.25], ["S", "4e", 0, 0, 0.1353]], "relaxed_in": "r²SCAN+rVV10", "starting_structure": "a calculated one from the Alexandria database"}, "values": {"net_doping_per_cm3": [1e+18, 1e+19, 1e+20, 1e+21], "seebeck_coefficient_microvolt_per_K": {"300 K": [-583, -384, -189, -59], "600 K": [-665, -467, -272, -114], "900 K": [-725, -527, -331, -156]}, "seebeck_coefficient_with_scattering_by_density_of_states_microvolt_per_K": {"300 K": [-568, -370, -174, -3], "600 K": [-624, -426, -228, -43], "900 K": [-664, -465, -268, -81]}, "seebeck_coefficient_by_axis_microvolt_per_K": {"a": {"300 K": [-582, -384, -189, -53], "600 K": [-660, -462, -266, -105], "900 K": [-717, -518, -322, -147]}, "c": {"300 K": [null, null, null, -210], "600 K": [-934, -735, -526, -244], "900 K": [-895, -696, -493, -260]}}, "conductivity_over_relaxation_time_1e18_per_ohm_m_s": {"300 K": [0.046, 0.46, 4.5, 37], "600 K": [0.041, 0.41, 4.0, 35], "900 K": [0.036, 0.36, 3.6, 31]}, "conductivity_over_relaxation_time_by_axis_1e18_per_ohm_m_s": {"a": {"300 K": [0.069, 0.69, 6.7, 53], "600 K": [0.061, 0.61, 5.9, 49], "900 K": [0.052, 0.52, 5.1, 43]}, "c": {"300 K": [null, null, null, 4.3], "600 K": [0.0021, 0.021, 0.24, 6.7], "900 K": [0.005, 0.051, 0.54, 8.1]}}, "undoped_seebeck_coefficient_microvolt_per_K": {"900 K": null}, "undoped_seebeck_coefficient_with_scattering_by_density_of_states_microvolt_per_K": {"900 K": 445}, "undoped_seebeck_coefficient_by_axis_microvolt_per_K": {"a": {"900 K": -404}, "c": {"900 K": null}}, "undoped_conductivity_over_relaxation_time_1e18_per_ohm_m_s": {"900 K": 0.00023}, "undoped_conductivity_over_relaxation_time_by_axis_1e18_per_ohm_m_s": {"a": {"900 K": 0.00027}, "c": {"900 K": null}}, "undoped_carriers_of_each_sign_per_cm3": {"900 K": 3500000000000000.0}, "fermi_level_above_the_conduction_band_bottom_eV": {"300 K": [-0.12, -0.06, 0.01, 0.17], "600 K": [-0.29, -0.17, -0.04, 0.14], "900 K": [-0.48, -0.3, -0.12, 0.11]}, "conductivity_mass_in_electron_masses": {"300 K": [0.61, 0.61, 0.63, 0.76], "600 K": [0.68, 0.69, 0.7, 0.81], "900 K": [0.78, 0.78, 0.79, 0.9]}, "seebeck_mass_in_electron_masses": {"300 K": [2.0, 2.0, 1.9, 2.0], "600 K": [1.9, 1.9, 1.9, 2.1], "900 K": [2.0, 2.0, 2.0, 2.2]}, "highest_power_factor_over_relaxation_time_1e10_W_per_m_K2_s": {"300 K": 16, "600 K": 45, "900 K": 77}, "doping_at_that_power_factor_per_cm3": {"300 K": 1e+20, "600 K": 1e+21, "900 K": 1e+21}, "seebeck_coefficient_at_that_power_factor_microvolt_per_K": {"300 K": -164, "600 K": -114, "900 K": -156}, "gap_of_these_bands_eV": 1.73}, "ground_state": {"method": "r²SCAN+rVV10", "program": "dft", "energy_above_hull_meV_per_atom": 24, "magnetic_order": "none"}, "notes_on_the_results": {"notes": ["The bands are r²SCAN's, corrected by a fit to HSE06's own levels at 48 k-points. Near the edges the fit misses a point that is left out of it by about 6 meV, on average.", "The bands have a gap of 1.73 eV, against a gap of 1.33 eV in r²SCAN with spin–orbit coupling.", "The sums count the calculated bands' states within 1.2 eV of the band edges, with BoltzTraP2's limit on the Fermi function's argument (fd._FD_XMAX) set to 60. For the second set, our script finds the mean squared velocity at each energy in bins of 0.005 meV, on up to eight randomly shifted k-meshes.", "BoltzTraP2 interpolated the bands from 196 k-points that symmetry leaves distinct, and misses further points near the edges by about 1 meV. The crystal's lattice planes lie up to 13.6 Å apart, so each k-point near a band edge was put on a line of 12 across the zone, at right angles to those planes. As a check, the sums were repeated with lines of half as many, and with a Fourier series that is smoother from one line to the next, each time with other random shifts. That changes the given tables of Seebeck coefficients and conductivities by 5% or less, with a coefficient's size taken as at least 86 μV/K and at most 500. Any that it changes by over 5%, or doesn't give, is null, as is an axis's coefficient wherever its conductivity is. So is any mass or power factor that rests on one, or itself changes by over 10%, or whose best doping isn't settled. The values along an axis are null wherever it conducts under 2% as well as the best, since the fit's errors of a few meV can exceed the bands' own dispersion along it.", "The undoped values hang on the gap, and the coefficient above all on the assumption that electrons and holes have the same relaxation time. At 900 K they hold only for a perfect crystal, since a real one's defects can outnumber so few carriers. At 300 and 600 K so few carriers cross the gap that they aren't given.", "The values without an axis are for grains of all orientations side by side. It can conduct under 5% as well along c as it does at best, so the coefficient there is of little use.", "The highest power factor is sought among the dopings of 10¹⁷ to 10²¹ per cm³ that give the coefficient the carriers' own sign, and leave the Fermi level within 0.5 eV of the gap. At 600 and 900 K it is still rising at one of those limits.", "The remaining notes are on the crystal's structure and ground state.", "The crystal lies 24 meV per atom above another structure of this formula, a measured one (COD 1531960) in space group P6_3/mmc too but with its atoms arranged differently."]}, "run_times": {"this_property": ["r²SCAN single point, 2 runs (6 atoms): 5 s (98 k-points) and 6 s (432 k-points) on 4 vCPUs (AMD EPYC).", "r²SCAN single point with band energies, 3 runs (6 atoms, 98 k-points): from 4 s (bands at 16 k-points) to 6 s (bands at 67 k-points) on 4 vCPUs (AMD EPYC), summing to 15 s.", "r²SCAN+SOC single point with band energies, 5 runs (6 atoms, 98 k-points): from 7 s (bands at 9 k-points) to 14 s (bands at 16 k-points) on 4 vCPUs (AMD EPYC), summing to 47 s.", "r²SCAN+SOC single point with band energies, 2 runs (6 atoms, 98 k-points): 10 s (bands at 81 k-points) and 13 s (bands at 131 k-points) on 16 vCPUs.", "Gaussian-process model of a hybrid's correction to the bands, 3 runs: 1 s each on 4 vCPUs (AMD EPYC), summing to 3 s.", "HSE06+SOC single point with band energies, 2 runs (6 atoms, 98 k-points, light settings): 57 s (bands at 18 k-points) and 65 s (bands at 14 k-points) on 16 vCPUs (AMD EPYC).", "BoltzTraP2, band interpolation and Boltzmann transport, 3 runs (6 atoms, 7 bands): from 20 s (118 irreducible k-points) to 31 s (196 irreducible k-points) on 4 vCPUs (AMD EPYC), summing to 81 s.", "Together these used 49 vCPU-minutes."]}}